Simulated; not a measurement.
{"formula": "Ti4PN3", "space_group": "P6_3/mmc", "property": "electric field gradients and quadrupole couplings", "method": {"name": "r²SCAN", "program": "dft", "known_error": "In our tests on 74 crystals, 83 quadrupole couplings of various elements lay typically 10% from the measured ones, and within 25% four times in five, though small ones can be far off."}, "notes": ["The gradients are for atoms at rest. Vzz is the tensor's principal value of largest size. A coupling is the size of eQVzz/h, for the isotope's tabulated quadrupole moment Q (Stone, IAEA, INDC(NDS)-0833, 2021). A site's number counts its element's sites in the structure's order."], "caution": "Some of these results are doubtful; see the notes after them.", "structure": {"cell": {"a": 3.06, "c": 21.176}, "sites": [["Ti", "4e", 0, 0, 0.1679], ["Ti", "4f", "1/3", "2/3", 0.0588], ["P", "2c", "1/3", "2/3", 0.25], ["N", "2a", 0, 0, 0], ["N", "4f", "1/3", "2/3", 0.6135]], "relaxed_in": "r²SCAN", "starting_structure": "a calculated one from the Open Quantum Materials Database"}, "values": {"sites": {"Ti1": {"Vzz_1e21_V_per_m2": 0.01}, "Ti2": {"Vzz_1e21_V_per_m2": 0.39, "asymmetry": 0.0, "isotope": "49Ti", "quadrupole_coupling_size_MHz": 2.31, "highest_NQR_line_MHz": 0.494}, "P": {"Vzz_1e21_V_per_m2": -2.94, "asymmetry": 0.0}, "N1": {"Vzz_1e21_V_per_m2": -0.59, "asymmetry": 0.0, "Vzz_axis": "along c", "isotope": "14N", "quadrupole_coupling_size_MHz": 0.291, "highest_NQR_line_MHz": 0.218}, "N2": {"Vzz_1e21_V_per_m2": 0.03}}}, "ground_state": {"method": "r²SCAN", "program": "dft", "energy_above_hull_meV_per_atom": 54, "magnetic_order": "none"}, "notes_on_the_results": {"notes": ["By Löwdin's projections, N1's p orbital along the axis of Vzz holds 1.45 electrons, and the two across it 1.44 each on average; N2's p orbital along the axis of Vzz holds 1.42 electrons, and the two across it 1.43 each on average. These counts move charge from anions to cations, so they compare only between sites with like neighbours, and to about 0.03 electron. In our tests an imbalance of under 0.2 electron followed the gradient poorly.", "At Ti1, Ti2 and P, a coarser mesh of k-points may change the gradient by up to a quarter, or by 0.04 × 10²¹ V/m² where it is small.", "At Ti1 the asymmetry comes out as 0.00, and 49Ti's coupling and highest NQR line as 0.042 and 0.009 MHz. Only Vzz is given as a value, and it shows only that the gradient is near zero, since in a metal so small a one may be mostly the k-mesh's noise.", "At N2 the asymmetry comes out as 0.00, with Vzz along c, and 14N's coupling and highest NQR line as 0.013 and 0.01 MHz. Only Vzz is given as a value, and it shows only that the gradient is near zero, since in a metal so small a one may be mostly the k-mesh's noise."]}, "run_times": {"this_property": ["r²SCAN single point with electric field gradients (16 atoms, 1,323 k-points): 8 s on 16 vCPUs (AMD EPYC).", "r²SCAN single point with electric field gradients (16 atoms, 768 k-points): 10 s on 4 vCPUs (AMD EPYC).", "r²SCAN single point (16 atoms, 768 k-points): 23 s on 4 vCPUs (AMD EPYC).", "Together these used 4.3 vCPU-minutes."]}}